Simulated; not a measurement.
{"material": "amorphous SiO₂/largely crystalline HfO₂ with an oxide layer of 75% Al and 25% Hg", "family": "dipole layers between amorphous silica and largely crystalline hafnia", "design": {"dopant": "Al", "codopant": "Hg", "share": 25}, "added_cations_1e14_per_cm2": {"Al": 5.44, "Hg": 1.81}, "method": "Learned potentials made this structure. NEP89 quenched the two films, and PET-MAD relaxed them, and then, with every mass set to 25 u, melted the middle of the stack at 5000 K, held it at 3200 K for 4.5 ps, cooled it to 1400 K in 9 ps and then to 100 K, and relaxed it. r²SCAN at 500 eV (PAW, Γ point, dipole correction) then relaxed it for up to 12 steps, towards 0.12 eV/Å. Atoms tagged 0 stayed where the potentials put them, and those tagged 2 moved as one body. The undoped stacks' and crystalline oxides' values were calculated beforehand in the DFT code, with the same PAW files. A threshold shift is the vacuum step of a blank, which is the same stack with a layer of HfO₂, less this stack's.", "check_against_measurements": "This method missed its check: for six elements, differences between mean shifts were 0.32 V off, where 0.25 was allowed and predicting no change gives 0.44. That supports a large change's direction, and not its size. The other quantities are unchecked. Measured with Al alone, in other stacks: +40 mV for each 10¹⁴/cm² (Suarez-Segovia et al., IEEE Electron Device Letters), and +0.12 V for 0.56 nm of its oxide (Zheng et al., IEEE Transactions on Electron Devices, 2022). No measured shift was compared for Hg.", "limits": "There is no silicon channel, gate metal or fixed charge, and the layer was put at the interface by hand. The potentials have no explicit long-range electrostatics. PET-MAD's energies favour large dipoles more than r²SCAN's do, so it probably exaggerates differences between layers. The slab's free faces can set its gap. The melt's height is fixed by an assumed volume for each oxide, which the added thickness mostly repeats.", "note": "This is one small glass. Its step scatters from glass to glass by 0.6 to 1.2 V, depending on the layer, so only the mean of many is a prediction. A state's shares are as the DFT code divides it among the atoms, and another division would give other shares.", "zero_of_the_shifts": "The blank only adds HfO₂ to HfO₂, which should shift nothing, yet its vacuum step lies 0.26 ± 0.05 V from that of the stack with no layer, for an unknown cause. So the zero of these shifts is unsure by about that much, and those from the blank were mostly more negative than the measured ones.", "threshold_shift_of_all_cells_V": {"mean": -0.363, "standard_error": 0.088, "cells": 101, "mean_from_the_stack_with_no_layer": -0.082}, "left_out_of_the_mean_because": "the gap was under 0.2 eV", "r2SCAN": {"vacuum_step_hafnia_less_silica_eV": -0.826, "slab_gap_eV": 0.035, "highest_filled_state_shares": {"Si": 0.0, "O": 0.95, "Hf": 0.04, "Al": 0.0, "Hg": 0.0}, "lowest_empty_state_shares": {"Si": 0.01, "O": 0.65, "Hf": 0.02, "Al": 0.01, "Hg": 0.32}, "threshold_shift_V": -0.567, "largest_force_left_eV_per_angstrom": 0.103, "dopants": {"Al": {"effective_coordination_number": 4.13, "oxygen_bond_angstrom": 1.78, "share_of_its_oxygens_on_Si": 0.37, "share_of_its_oxygens_on_Hf": 0.53}, "Hg": {"effective_coordination_number": 1.93, "oxygen_bond_angstrom": 2.138, "share_of_its_oxygens_on_Si": 0.5, "share_of_its_oxygens_on_Hf": 0.75}}, "Si_O_Si_bridges": 42, "oxygens_on_one_Si": 12, "O_O_bonds": 0}, "structure_from_the_learned_potentials": {"cell_angstrom": [10.5, 10.5, 28.0], "elements": "Si O O O O O O O O O Si Si O Si O O O O O Si O O Si Si Si O O Si O O O O O Si Si Si Si O O O Si O Si O O Si O Si O O O O O O O Si Si O O Si O Si Si O O Si O O O O O Si Hf Hf O Hf Hf O O O Hf O Hf O O O O O O O O O O O Hf Hf O O O O O O O O O O O Hf O O O Hf O Hf Hf O Hf O O Hf O Hf Hf O O Hf O O Hf O O Hf Hf O Hf O O O Hf O Hf O O Hf O Al Al Al O O Al Hg O Hg O O Al O O O O O Al", "tags": "0100100000001111101000011001101000111101010101101010101100100110000111101112121222122222222111221122211212211212121112121222111221112121111212211111111111111111111", "positions_angstrom": [[1.001, 0.464, 6.091], [0.772, 9.19, 9.774], [0.733, 9.462, 5.464], [10.414, 1.648, 5.749], [5.142, 4.585, 17.109], [9.079, 9.995, 8.428], [3.467, 5.588, 7.303], [7.79, 6.24, 5.103], [2.524, 7.428, 5.478], [0.857, 7.606, 7.416], [3.625, 1.691, 6.554], [9.263, 5.832, 5.685], [7.656, 2.327, 10.046], [2.93, 8.288, 15.512], [5.915, 1.895, 12.256], [7.543, 3.915, 12.074], [6.99, 6.375, 11.656], [1.061, 4.887, 7.652], [2.354, 4.302, 14.218], [0.24, 6.236, 8.045], [2.949, 3.075, 7.041], [9.174, 3.035, 7.782], [0.988, 7.881, 5.813], [7.964, 5.212, 11.21], [3.48, 2.838, 10.424], [4.939, 6.402, 5.154], [7.831, 2.153, 5.725], [0.656, 2.1, 10.908], [0.266, 6.219, 9.639], [4.55, 7.909, 7.235], [2.214, 1.857, 10.528], [6.599, 3.22, 7.782], [0.977, 0.293, 7.696], [2.572, 4.368, 7.915], [7.368, 2.366, 11.676], [0.075, 10.373, 8.969], [0.342, 5.218, 10.941], [7.303, 9.157, 10.311], [10.41, 6.859, 5.093], [5.532, 8.542, 12.202], [3.802, 6.824, 6.27], [4.713, 9.881, 10.078], [9.294, 2.764, 6.159], [7.976, 4.801, 9.592], [5.089, 1.95, 5.887], [5.737, 8.711, 10.598], [3.045, 4.085, 9.453], [7.906, 3.385, 8.76], [3.783, 3.358, 11.983], [3.947, 0.714, 7.788], [3.688, 6.918, 15.95], [9.305, 6.053, 7.31], [10.304, 1.147, 9.941], [6.349, 5.993, 7.265], [0.212, 3.625, 10.562], [4.776, 2.572, 13.245], [7.565, 9.588, 8.758], [6.233, 4.165, 5.328], [1.646, 5.457, 11.776], [6.339, 5.727, 5.658], [6.504, 0.295, 8.533], [4.979, 0.602, 9.039], [9.725, 1.74, 13.513], [2.498, 0.951, 5.643], [7.126, 8.416, 7.74], [6.422, 2.822, 6.195], [9.533, 4.225, 5.433], [9.461, 5.628, 11.687], [5.54, 7.425, 9.575], [4.736, 2.026, 9.816], [0.497, 1.696, 12.467], [5.906, 7.376, 7.97], [1.809, 2.977, 18.784], [8.759, 3.164, 18.783], [3.531, 1.921, 18.147], [8.913, 7.09, 22.478], [5.375, 8.787, 18.518], [1.909, 8.344, 20.894], [3.619, 9.738, 19.308], [1.912, 0.369, 21.089], [3.662, 9.756, 21.378], [5.412, 8.344, 20.896], [8.994, 8.902, 18.58], [0.165, 5.94, 22.902], [3.662, 3.133, 22.849], [8.912, 5.617, 21.092], [0.162, 8.38, 22.851], [5.41, 3.094, 20.893], [7.158, 3.132, 22.848], [7.161, 8.382, 22.854], [3.663, 0.693, 22.902], [0.508, 1.516, 18.439], [3.645, 4.325, 19.259], [8.709, 7.687, 15.56], [3.662, 4.505, 21.378], [0.162, 9.755, 21.38], [6.629, 10.286, 14.696], [7.373, 5.153, 15.664], [0.162, 3.132, 22.847], [7.161, 0.693, 22.907], [1.912, 3.095, 20.893], [3.88, 7.322, 18.742], [0.253, 9.431, 19.395], [3.663, 5.942, 22.905], [10.223, 5.196, 15.707], [8.911, 8.344, 20.896], [5.414, 0.369, 21.088], [10.477, 0.634, 16.682], [7.076, 2.0, 18.288], [5.411, 5.619, 21.089], [0.101, 4.109, 19.296], [7.161, 9.755, 21.382], [8.582, 0.043, 17.236], [1.913, 7.089, 22.476], [5.288, 3.073, 18.494], [9.538, 2.993, 16.878], [6.966, 0.901, 16.324], [8.911, 0.368, 21.093], [1.584, 6.861, 17.778], [5.412, 1.84, 22.476], [1.436, 7.857, 15.052], [8.912, 1.84, 22.478], [5.411, 7.09, 22.478], [7.16, 5.943, 22.902], [5.279, 2.258, 16.411], [3.725, 0.909, 16.209], [7.225, 4.32, 19.237], [0.162, 0.692, 22.903], [1.913, 1.842, 22.476], [0.233, 9.19, 17.053], [9.276, 7.111, 18.011], [2.04, 8.64, 18.642], [7.16, 4.506, 21.378], [7.141, 9.436, 19.297], [0.163, 4.506, 21.377], [6.36, 7.639, 17.255], [8.458, 1.51, 12.514], [2.039, 4.229, 17.161], [0.03, 7.09, 16.398], [1.915, 5.62, 21.086], [1.118, 3.655, 15.468], [3.658, 8.383, 22.848], [8.911, 3.094, 20.894], [3.463, 5.784, 17.57], [3.898, 9.227, 14.583], [7.119, 6.934, 15.85], [2.985, 4.998, 12.77], [6.024, 3.842, 15.636], [1.716, 1.663, 15.946], [4.196, 6.145, 12.672], [5.74, 6.753, 12.786], [10.288, 8.864, 11.524], [4.029, 1.514, 14.191], [9.18, 8.512, 13.728], [7.447, 2.691, 15.388], [9.814, 0.667, 14.709], [8.768, 3.962, 15.522], [5.321, 10.342, 17.131], [6.237, 7.447, 14.35], [5.257, 3.862, 14.061], [2.812, 9.406, 16.791], [9.854, 3.218, 14.21], [5.56, 9.106, 14.039]]}, "structure_after_r2SCAN": {"cell_angstrom": [10.5, 10.5, 28.0], "elements": "Si O O O O O O O O O Si Si O Si O O O O O Si O O Si Si Si O O Si O O O O O Si Si Si Si O O O Si O Si O O Si O Si O O O O O O O Si Si O O Si O Si Si O O Si O O O O O Si Hf Hf O Hf Hf O O O Hf O Hf O O O O O O O O O O O Hf Hf O O O O O O O O O O O Hf O O O Hf O Hf Hf O Hf O O Hf O Hf Hf O O Hf O O Hf O O Hf Hf O Hf O O O Hf O Hf O O Hf O Al Al Al O O Al Hg O Hg O O Al O O O O O Al", "tags": "0100100000001111101000011001101000111101010101101010101100100110000111101112121222122222222111221122211212211212121112121222111221112121111212211111111111111111111", "positions_angstrom": [[1.001, 0.464, 6.091], [0.731, 9.221, 9.874], [0.733, 9.462, 5.464], [10.414, 1.648, 5.749], [5.21, 4.666, 16.782], [9.079, 9.995, 8.428], [3.467, 5.588, 7.303], [7.79, 6.24, 5.103], [2.524, 7.428, 5.478], [0.857, 7.606, 7.416], [3.625, 1.691, 6.554], [9.263, 5.832, 5.685], [7.667, 2.296, 9.988], [2.944, 8.378, 15.176], [5.962, 1.87, 12.166], [7.666, 3.844, 12.062], [7.055, 6.329, 11.626], [1.061, 4.887, 7.652], [2.461, 4.298, 14.038], [0.24, 6.236, 8.045], [2.949, 3.075, 7.041], [9.174, 3.035, 7.782], [0.988, 7.881, 5.813], [8.032, 5.172, 11.209], [3.522, 2.831, 10.31], [4.939, 6.402, 5.154], [7.831, 2.153, 5.725], [0.733, 2.112, 10.755], [0.241, 6.256, 9.637], [4.55, 7.909, 7.235], [2.265, 1.834, 10.328], [6.599, 3.22, 7.782], [0.977, 0.293, 7.696], [2.572, 4.368, 7.915], [7.412, 2.325, 11.594], [0.058, 10.379, 8.964], [0.371, 5.237, 10.911], [7.301, 9.167, 10.309], [10.41, 6.859, 5.093], [5.572, 8.517, 12.14], [3.802, 6.824, 6.27], [4.697, 9.89, 10.064], [9.294, 2.764, 6.159], [8.025, 4.784, 9.599], [5.089, 1.95, 5.887], [5.726, 8.718, 10.549], [3.072, 4.126, 9.441], [7.906, 3.385, 8.76], [3.795, 3.337, 11.865], [3.947, 0.714, 7.788], [3.687, 7.01, 15.629], [9.305, 6.053, 7.31], [10.295, 1.204, 9.845], [6.349, 5.993, 7.265], [0.286, 3.648, 10.517], [4.807, 2.599, 13.085], [7.565, 9.588, 8.758], [6.233, 4.165, 5.328], [1.676, 5.537, 11.713], [6.339, 5.727, 5.658], [6.504, 0.295, 8.533], [4.987, 0.601, 9.016], [9.819, 1.719, 13.261], [2.498, 0.951, 5.643], [7.126, 8.416, 7.74], [6.422, 2.822, 6.195], [9.533, 4.225, 5.433], [9.515, 5.615, 11.709], [5.542, 7.416, 9.57], [4.802, 2.048, 9.756], [0.621, 1.621, 12.295], [5.906, 7.376, 7.97], [1.865, 2.99, 18.454], [8.862, 3.204, 18.432], [3.572, 1.946, 17.866], [8.973, 7.136, 22.092], [5.424, 8.774, 18.237], [1.969, 8.39, 20.507], [3.672, 9.756, 18.913], [1.972, 0.416, 20.702], [3.722, 9.802, 20.991], [5.472, 8.39, 20.509], [9.008, 8.868, 18.196], [0.225, 5.986, 22.515], [3.722, 3.179, 22.462], [8.972, 5.664, 20.705], [0.222, 8.426, 22.464], [5.47, 3.14, 20.506], [7.218, 3.178, 22.461], [7.221, 8.429, 22.467], [3.723, 0.739, 22.516], [0.495, 1.545, 18.206], [3.706, 4.372, 18.887], [8.775, 7.646, 15.101], [3.722, 4.551, 20.991], [0.222, 9.801, 20.993], [6.834, 10.171, 14.442], [7.47, 5.115, 15.408], [0.223, 3.178, 22.46], [7.221, 0.739, 22.52], [1.972, 3.141, 20.506], [3.887, 7.321, 18.404], [0.281, 9.411, 18.978], [3.723, 5.988, 22.518], [10.283, 5.193, 15.335], [8.971, 8.39, 20.509], [5.474, 0.415, 20.701], [10.572, 0.625, 16.468], [7.163, 1.996, 17.998], [5.471, 5.665, 20.702], [0.157, 4.166, 18.9], [7.222, 9.801, 20.995], [8.645, 0.061, 16.952], [1.974, 7.136, 22.089], [5.398, 3.182, 18.224], [9.634, 2.968, 16.526], [7.009, 0.955, 16.161], [8.971, 0.414, 20.706], [1.586, 6.879, 17.372], [5.473, 1.886, 22.089], [1.494, 7.937, 14.587], [8.972, 1.887, 22.091], [5.472, 7.136, 22.091], [7.22, 5.99, 22.515], [5.353, 2.307, 16.206], [3.749, 0.951, 16.016], [7.265, 4.339, 18.831], [0.223, 0.739, 22.516], [1.973, 1.888, 22.089], [0.162, 9.139, 16.621], [9.168, 7.068, 17.4], [2.106, 8.603, 18.338], [7.221, 4.552, 20.991], [7.201, 9.493, 18.912], [0.223, 4.552, 20.99], [6.473, 7.637, 17.01], [8.524, 1.39, 12.335], [2.092, 4.254, 16.851], [0.142, 7.1, 15.93], [1.975, 5.666, 20.699], [1.158, 3.647, 15.203], [3.718, 8.43, 22.461], [8.971, 3.14, 20.507], [3.502, 5.788, 17.212], [3.944, 9.317, 14.305], [7.22, 6.868, 15.642], [3.053, 5.014, 12.596], [6.101, 3.847, 15.379], [1.733, 1.672, 15.711], [4.231, 6.163, 12.41], [5.766, 6.714, 12.674], [10.433, 8.74, 11.709], [4.075, 1.552, 14.045], [8.705, 9.241, 13.684], [7.5, 2.658, 15.09], [9.89, 0.631, 14.451], [8.831, 3.936, 15.194], [5.369, 10.321, 16.773], [6.211, 7.388, 14.248], [5.314, 3.917, 13.832], [2.75, 9.472, 16.461], [9.915, 3.198, 13.9], [5.602, 9.052, 13.901]]}, "run_times": ["melt and quench of 2 cells with the learned potential PET-MAD, 64 runs (163 atoms): 2,232 to 5,127 s each on 4 vCPUs (AMD EPYC, Intel Xeon).", "r²SCAN relaxation, 123 runs (163 atoms): 96 to 1,731 s each on 16 vCPUs (AMD EPYC, Intel Xeon).", "HSE06 single point, 3 runs (163 atoms): 412 to 767 s each on 16 vCPUs (AMD EPYC, Intel Xeon)."]}